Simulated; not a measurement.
{"formula": "Zr2Ni", "space_group": "I4/mcm", "property": "sound speeds, the Debye temperature, and rough estimates of the thermal conductivity", "method": {"name": "Christoffel's equation for sound, starting from the crystal as relaxed in optB86b-vdW", "program": "VASP 6.6.1", "run_in": "optB86b-vdW", "by_quantity": ["Debye temperature, longitudinal speed of sound, transverse speed of sound: optB86b-vdW, from the elastic constants"], "in_general": "The elastic constants, from strained cells in the ground state's own method, give the speeds and the Debye temperature. Cahill's model gives the conductivity of a glass, and Slack's formula a rough one for the crystal, with no scattering calculated and the anharmonicity guessed from Poisson's ratio. In our test on 51 measured crystals, with r²SCAN's elastic constants, Slack's was typically off by a factor of 2.6, either way. The ground state's own program gives the stresses. Our own scripts fit the elastic constants to them, and apply the published formulas."}, "structure": {"cell": {"a": 6.455, "c": 5.174}, "sites": [["Zr", "8h", 0.1624, 0.6624, 0], ["Ni", "4a", 0, 0, 0.25]], "relaxed_in": "optB86b-vdW", "starting_structure": "a measured one from the Crystallography Open Database"}, "values": {"longitudinal_sound_speed_of_a_polycrystal_in_km/s": 4.6, "shear_sound_speed_of_a_polycrystal_in_km/s": 1.73, "Debye_mean_of_the_sound_speeds_in_km/s": 1.92, "highest_sound_speed_in_any_direction_in_km/s": 4.82, "lowest_sound_speed_in_any_direction_in_km/s": 1.08, "acoustic_impedance_of_a_polycrystal_in_MRayl": 34.1, "Debye_temperature_from_the_elastic_constants_in_K": 219, "least_lattice_thermal_conductivity_at_300_K_by_Cahill's_model_in_W/(m_K)": 0.61, "lattice_thermal_conductivity_at_300_K_by_Slack's_formula_in_W/(m_K)": null}, "notes_on_the_results": {"notes": ["Sound, from the elastic constants by VASP's optB86b-vdW: in a polycrystal 4.60 km/s lengthwise and 1.73 in shear, from a bulk modulus of 127 GPa, a shear modulus of 22.2 GPa and a density of 7.43 g/cm³. Its acoustic impedance is 34.1 MRayl.", "The three waves' speeds in km/s are 4.82, 1.88 and 1.08 along a; 4.77, 1.88 and 1.88 along c. Over all directions they range from 1.08 to 4.82.", "Debye temperature: 219 K, from a mean speed of 1.92 km/s, which is over the single crystal's directions and weights the slowest waves most.", "Cahill's model gives 0.61 W/(m K) at 300 K for the conductivity that its lattice would have as a glass, which is roughly the least that it could have.", "In optB86b-vdW it is a metal, whose electrons carry and scatter heat, so Slack's estimate is left out."]}, "run_times": {"this_calculation": ["The learned potential PET-OMat, finite-difference Hessian to precondition DFT's relaxation, 4 runs (6 atoms): 9 to 10 s each on 4 vCPUs (AMD EPYC), summing to 37 s.", "VASP, optB86b-vdW relaxation in a fixed cell for the elastic constants, 4 runs (6 atoms, 13×13×13 k-mesh): from 12 min to 23 min (both of those: 3 steps) on 16 vCPUs, summing to 66 min.", "Together these used 18 vCPU-hours."]}}